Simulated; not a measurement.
{"formula": "KMgPdCl6", "space_group": "C2", "property": "altermagnetism and spin splitting", "method": {"name": "r²SCAN+rVV10", "program": "dft", "known_error": "Its classing of a given order agreed with a second analysis for all 137 antiferromagnets in our tests, so it is as sure as the calculated order and structure."}, "notes": ["These values belong to the calculated collinear order, which may well not be the real one, and another order would have others.", "The remaining notes are on the crystal's structure and ground state.", "Without a U, the gap in r²SCAN+rVV10 of a compound with moments on an open d shell can be several times too narrow.", "r²SCAN+rVV10 can choose the wrong magnetic order, or give one to a crystal that really has none."], "caution": "The crystal's structure or ground state is in some doubt; see the notes after the results.", "values": {"is_altermagnet": false, "largest_spin_moment_within_a_sphere_μB": 0.54}, "structure": {"cell": {"a": 6.469, "b": 10.696, "c": 6.862, "beta": 92.12}, "sites": [["K", "2a", 0, 0, 0], ["Mg", "2b", 0, 0.6702, 0.5], ["Pd", "2b", 0, 0.3288, 0.5], ["Cl", "4c", 0.1356, 0.4883, 0.6987], ["Cl", "4c", 0.1752, 0.1784, 0.6931], ["Cl", "4c", 0.1866, 0.8115, 0.7205]], "relaxed_in": "r²SCAN+rVV10", "starting_structure": "a calculated one from the Alexandria database"}, "ground_state": {"method": "r²SCAN+rVV10", "program": "dft", "energy_above_hull_meV_per_atom": 60, "magnetic_order": "antiferromagnetic", "kind_of_order_is_decided_in_this_method": false}, "notes_on_the_results": {"notes": ["In the calculated order, spins are parallel out to 6.47 Å, and opposed in all of the Pd–Pd pairs at 6.86 Å and in all at 9.19 Å. The real crystal's pattern can be another.", "It isn't an altermagnet, since a translation takes one spin's atoms to the other's, which makes the two spins' bands the same at every k-point. None of the orders that were searched is one.", "The remaining notes are on the crystal's structure and ground state.", "The magnetic order is undecided, since the lowest states are too close to rank with confidence.", "The gap depends on the order: in r²SCAN+rVV10 and on the same k-points, another state, with a net moment of 1.0 μB per formula unit, has a gap that is 0.06 eV narrower."]}}